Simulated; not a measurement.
{"formula": "BaCr(AsO4)2", "space_group": "C2/m", "property": "orbital make-up of the electronic states", "method": {"name": "r²SCAN+U (U = 1 eV on Cr), with Löwdin's projections of the states", "program": "our DFT code", "known_error": "In our tests on eleven compounds of Cr to Ni, VASP's U, which acts on other orbitals than our DFT code's, gave the d states 1 to 9 points more of the valence edge, in one made the lowest empty state another band's, and moved the d states' centre up by up to 0.4 eV and the anion's p down by up to 0.6 in the five where those were compared, while another choice of orbitals often changes a share by 10 to 60% of itself."}, "notes": ["Our DFT code projects the states on free atoms' orbitals, made orthogonal by Löwdin's method, and our own script averages over energy, so counts and shares are approximate.", "A shell's centre is the mean energy of the middle 80% of its filled states, over all its element's atoms, and its marks are the means around their 10% and 90% points. Its count includes its share of the bonds, so a formally empty shell has one too.", "What a shell has below the lowest energy that is counted, as in the 2s bands of N, O and F, is left out, so its count can be short.", "Energies are from the valence-band top, and states are counted down to −12 eV, or −17 for Ba 5p and As 4s. A shell may have gaps between its marks, so its centre is a mean and needn't be a level. Weight in a distant band can pull a mark far out, and the centre too.", "The U lowers the filled states of the shell that it acts on and raises the empty ones, so these figures depend on its size.", "The shares of the highest filled and the lowest empty state are means over any states that are degenerate with them. Those within 0.3 eV can differ, since a flatter band nearby can outweigh that state.", "The rest of the states lies in shells that aren't named, such as most elements' outer s, or in no orbital, as between the atoms. Most metals' empty p shells aren't projected on, so their neighbours' counts and shares take in part of that weight.", "The empty d shell of Ba is projected on for the shares, and not for the counts.", "The d shell of Ba is wide enough to take in part of the neighbours' states, so its weight in the filled states can be too high.", "These states are calculated without spin–orbit coupling, which would split Ba 5p.", "The remaining notes are on the crystal's structure and ground state.", "r²SCAN+U can choose the wrong magnetic order, or give one to a crystal that really has none."], "caution": "The crystal's structure or ground state is in some doubt; see the notes after the results.", "structure": {"cell": {"a": 8.072, "b": 5.394, "c": 7.823, "beta": 95.4}, "sites": [["Ba", "2a", 0, 0, 0], ["Cr", "2c", 0, 0, 0.5], ["As", "4i", 0.3756, 0, 0.6987], ["O", "4i", 0.229, 0, 0.5268], ["O", "4i", 0.3147, 0, 0.8955], ["O", "8j", 0.0041, 0.2442, 0.3183]], "relaxed_in": "r²SCAN+U (U = 1 eV on Cr)", "starting_structure": "a calculated one, made by putting other elements into a structure from the Materials Project or the Crystallography Open Database and relaxing it with the learned potential PET-OMat"}, "values": {"filled_shells": {"Ba 5p": {"electrons_per_atom": 5.9, "centre_eV": -10.31, "lower_mark_eV": -10.4, "upper_mark_eV": -9.4}, "Cr 3d": {"electrons_per_atom": 3.9, "centre_eV": -2.99, "lower_mark_eV": -6.1, "upper_mark_eV": -0.3}, "As 4s": {"electrons_per_atom": 0.5, "centre_eV": -8.64, "lower_mark_eV": -9.2, "upper_mark_eV": -6.5}, "As 4p": {"electrons_per_atom": 1.2, "centre_eV": -4.86, "lower_mark_eV": -6.1, "upper_mark_eV": -2.2}, "O 2p": {"electrons_per_atom": 5.0, "centre_eV": -2.63, "lower_mark_eV": -6.2, "upper_mark_eV": -0.8}}, "shares_within_0.3_eV_of_the_valence_band_top_percent": {"O 2p": 54, "Cr 3d": 41, "Ba 5d": 1, "As 4p": 1, "the rest": 4}, "shares_within_0.3_eV_of_the_conduction_band_bottom_percent": {"Cr 3d": 59, "O 2p": 35, "As 4p": 2, "the rest": 3}, "shares_of_the_highest_filled_state_percent": {"O 2p": 55, "Cr 3d": 40, "Ba 5d": 1, "the rest": 4}, "shares_of_the_lowest_empty_state_percent": {"Cr 3d": 64, "O 2p": 29, "As 4p": 2, "the rest": 4}}, "ground_state": {"method": "r²SCAN+U", "program": "our DFT code", "energy_above_hull_meV_per_atom": 28, "magnetic_order": "antiferromagnetic"}, "notes_on_the_results": {"notes": ["The highest energy at which Ba 5p holds most of the states is −10.16 eV, and the next band begins 0.95 eV above that.", "The remaining notes are on the crystal's structure and ground state.", "The electrons with a U may settle in several states, and this is the lowest that a search found in this cell.", "In our tests on oxides of tetravalent or pentavalent Cr, so narrow a gap in r²SCAN with a U was typically a quarter of HSE06's. So it may be several times too narrow, though the only one that we could set against measurement was too wide."]}, "run_times": {"this_property": ["Our DFT code, r²SCAN+U single point with density of states, 2 runs (24 atoms, 96 k-points, 588-point k-mesh for the density of states, spin-polarised): 3.1 to 5.8 min each on 16 vCPUs (AMD EPYC).", "Of these, the runs added for the analysis of the shells (methods run: r²SCAN+U) used 50 vCPU-minutes.", "Of these, the runs added for the analysis of the band edges (methods run: r²SCAN+U) used 93 vCPU-minutes.", "A calculation may also rest on runs that weren't added for it."]}}